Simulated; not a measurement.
{"formula": "YNi3Pt2", "space_group": "P6/mmm", "property": "magnetic moments under pressure", "method": {"name": "r²SCAN, from cells of slightly less and more volume with the shape and atoms relaxed, at 0 K", "program": "dft", "known_error": "In our tests of r²SCAN on three strongly magnetic metals, the net moment's fall with pressure was within 12% of the measured one in two of them, but three times too small in YFe₂, and in 29 crystals whose d ln m/d ln V was 1 or more, another meta-GGA found no magnetic order in half, and typically differed by a factor of two in the rest."}, "notes": ["The values leave out spin–orbit coupling.", "The remaining notes are on the crystal's structure and ground state.", "r²SCAN can give a metal moments that are too large, or that the real one lacks, and can choose the wrong order."], "structure": {"cell": {"a": 5.041, "c": 4.183}, "sites": [["Y", "1a", 0, 0, 0], ["Ni", "3g", 0.5, 0, 0.5], ["Pt", "2c", "1/3", "2/3", 0]], "relaxed_in": "r²SCAN", "starting_structure": "a calculated one from the Open Quantum Materials Database"}, "values": {"log_moment_slope_with_log_volume": 1.26, "hydrostatic_bulk_modulus_GPa": 174}, "ground_state": {"method": "r²SCAN", "program": "dft", "energy_above_hull_meV_per_atom": 57, "magnetic_order": "ferromagnetic"}, "notes_on_the_results": {"notes": ["With 2% less and more volume (steps of 0.02 in ln V), and the shape and atoms relaxed, in the same magnetic order, the pressure changes by +3.66 and −3.32 GPa, which is a bulk modulus of 174 GPa. Each 1% of volume changes a by 0.36% and c by 0.29%.", "The integral of the spin density's size, which is 0.44 μB per atom, changes by −2.43% when squeezed and by +2.59% when stretched, so d ln m/d ln V is 1.26. The net moment changes by −0.040 and +0.043 μB per formula unit."]}, "run_times": {"this_property": ["r²SCAN relaxation in a fixed cell, 5 runs (6 atoms, 1,200 k-points, spin-polarised, 1 step): 6 to 11 s each on 16 vCPUs, summing to 44 s."]}}